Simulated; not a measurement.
{"series": "On α-AlF₃(01-12) with one added AlF₃ unit, M(NMe₂)₃ hands one NMe₂ to one Al atom, and leaves with one of the surface's halogen atoms", "what_changes": "the central atom M", "about": "These values are gathered from the members' own records, and the series may have further members that aren't given here. A pair of members is compared in the methods that have both. The methods disagree on it if two put it in opposite orders, each by more than any stated margin, and it's otherwise too close to tell if one is within that margin. Signs are counted likewise. A percentage is null where the mean size is within the margin. Agreement between methods doesn't show that they're right.", "quantities": [{"quantity": "the adsorption energy, in eV", "methods_and_checks": ["A model of a step in thermal atomic layer etching. Materials and reagents are varied systematically, so this pair needn't be a known or workable etch. A star marks what is bound to the surface. Each gas is the one written molecule, though some would condense or form dimers, as those of Al and Ga do strongly. Plane-wave PAW DFT on slabs in the DFT code, with no zero-point terms. A learned potential proposed the structures, r²SCAN+rVV10 converged them, and any other method is a single point on those. This sort missed our check against the temperatures at which chlorosilanes begin to exchange Cl for F on fluoride powders, which tests only an order. Over 14 cases, the path's highest point over the free reagent in r²SCAN+rVV10 put 16 of 22 like pairs (73%) in the measured order, where the mark was 75% and chance gives 50%. No other reagent or sort of surface was tested. Si(CH₃)₄, which doesn't react, lay above SiCl₄ on 5 of the 5 fluorides that have both values, where the mark was 5 of 6. No single step's measured barrier was found. RPBE has no dispersion term, so can put a state that dispersion binds, as it does a large adsorbed molecule, far too high. The methods' agreement is therefore also counted without it. A search with twice the effort and another seed led DFT to a highest saddle or a product over 0.1 eV lower in 8 of 28 repeated cases (by up to 1.19 eV), and to another sort of outcome in 3. On bare oxides alone, it found a lower one in 4 of 7. "], "members": [{"member": "Al", "note": "F* + Al(NMe₂)₃ → NMe₂* + AlF(NMe₂)₂. NMe₂ is dimethylamide. The gas is bound as an adduct, by its Al to the surface's F. Its own record lists a doubt.", "r²SCAN+rVV10": -3.02, "HSE06-D3(BJ)": -2.76, "rev-vdW-DF2": -2.47, "RPBE": -0.44, "ωB97M-V": -2.94}, {"member": "Ga", "note": "F* + Ga(NMe₂)₃ → NMe₂* + GaF(NMe₂)₂. NMe₂ is dimethylamide. The gas is bound as an adduct, by its Ga to the surface's F. Its own record lists a doubt.", "r²SCAN+rVV10": -3.43, "HSE06-D3(BJ)": -3.07, "rev-vdW-DF2": -2.72, "RPBE": -0.26, "ωB97M-V": -3.39}], "agreement": {"margin": 0.03, "all methods but RPBE": {"on_each_member's_sign": {"agree": 2, "disagree": 0}, "on_each_pair's_order": {"agree": 1, "disagree": 0}}, "all methods": {"on_each_member's_sign": {"agree": 2, "disagree": 0}, "on_each_pair's_order": {"agree": 0, "disagree": 1}}, "HSE06-D3(BJ) against r²SCAN+rVV10": {"on_each_member's_sign": {"agree": 2, "disagree": 0}, "on_each_pair's_order": {"agree": 1, "disagree": 0}, "mean_difference": 0.31, "mean_absolute_difference_as_percent_of_the_mean_size": 9.6, "mean_absolute_difference_in_changes_between_members_as_percent_of_their_mean_size": 24.4}, "rev-vdW-DF2 against r²SCAN+rVV10": {"on_each_member's_sign": {"agree": 2, "disagree": 0}, "on_each_pair's_order": {"agree": 1, "disagree": 0}, "mean_difference": 0.63, "mean_absolute_difference_as_percent_of_the_mean_size": 19.5, "mean_absolute_difference_in_changes_between_members_as_percent_of_their_mean_size": 39.0}, "ωB97M-V against r²SCAN+rVV10": {"on_each_member's_sign": {"agree": 2, "disagree": 0}, "on_each_pair's_order": {"agree": 1, "disagree": 0}, "mean_difference": 0.06, "mean_absolute_difference_as_percent_of_the_mean_size": 1.9, "mean_absolute_difference_in_changes_between_members_as_percent_of_their_mean_size": 9.8}, "RPBE against r²SCAN+rVV10": {"on_each_member's_sign": {"agree": 2, "disagree": 0}, "on_each_pair's_order": {"agree": 0, "disagree": 1}, "mean_difference": 2.88, "mean_absolute_difference_as_percent_of_the_mean_size": 89.1, "mean_absolute_difference_in_changes_between_members_as_percent_of_their_mean_size": 143.9}}}, {"quantity": "the reaction energy, in eV", "methods_and_checks": ["A model of a step in thermal atomic layer etching. Materials and reagents are varied systematically, so this pair needn't be a known or workable etch. A star marks what is bound to the surface. Each gas is the one written molecule, though some would condense or form dimers, as those of Al and Ga do strongly. Plane-wave PAW DFT on slabs in the DFT code, with no zero-point terms. A learned potential proposed the structures, r²SCAN+rVV10 converged them, and any other method is a single point on those. This sort missed our check against the temperatures at which chlorosilanes begin to exchange Cl for F on fluoride powders, which tests only an order. Over 14 cases, the path's highest point over the free reagent in r²SCAN+rVV10 put 16 of 22 like pairs (73%) in the measured order, where the mark was 75% and chance gives 50%. No other reagent or sort of surface was tested. Si(CH₃)₄, which doesn't react, lay above SiCl₄ on 5 of the 5 fluorides that have both values, where the mark was 5 of 6. No single step's measured barrier was found. RPBE has no dispersion term, so can put a state that dispersion binds, as it does a large adsorbed molecule, far too high. The methods' agreement is therefore also counted without it. A search with twice the effort and another seed led DFT to a highest saddle or a product over 0.1 eV lower in 8 of 28 repeated cases (by up to 1.19 eV), and to another sort of outcome in 3. On bare oxides alone, it found a lower one in 4 of 7. "], "members": [{"member": "Al", "note": "F* + Al(NMe₂)₃ → NMe₂* + AlF(NMe₂)₂. NMe₂ is dimethylamide. The surface after is in the lowest form that was found with the ligand on that atom, and not the path's own. Its own record lists a doubt.", "r²SCAN+rVV10": -0.8, "rev-vdW-DF2": -0.79, "RPBE": -0.35, "HSE06-D3(BJ)": -0.78, "ωB97M-V": -0.85}, {"member": "Ga", "note": "F* + Ga(NMe₂)₃ → NMe₂* + GaF(NMe₂)₂. NMe₂ is dimethylamide. The surface after is in the lowest form that was found with the ligand on that atom, and not the path's own. Its own record lists a doubt.", "r²SCAN+rVV10": -0.37, "rev-vdW-DF2": -0.37, "RPBE": 0.02, "HSE06-D3(BJ)": -0.37, "ωB97M-V": -0.42}], "agreement": {"margin": 0.03, "all methods but RPBE": {"on_each_member's_sign": {"agree": 2, "disagree": 0}, "on_each_pair's_order": {"agree": 1, "disagree": 0}}, "all methods": {"on_each_member's_sign": {"agree": 1, "disagree": 0, "too_close_to_tell": 1}, "on_each_pair's_order": {"agree": 1, "disagree": 0}}, "rev-vdW-DF2 against r²SCAN+rVV10": {"on_each_member's_sign": {"agree": 2, "disagree": 0}, "on_each_pair's_order": {"agree": 1, "disagree": 0}, "mean_difference": 0.005, "mean_absolute_difference_as_percent_of_the_mean_size": 0.9, "mean_absolute_difference_in_changes_between_members_as_percent_of_their_mean_size": 2.3}, "HSE06-D3(BJ) against r²SCAN+rVV10": {"on_each_member's_sign": {"agree": 2, "disagree": 0}, "on_each_pair's_order": {"agree": 1, "disagree": 0}, "mean_difference": 0.01, "mean_absolute_difference_as_percent_of_the_mean_size": 1.7, "mean_absolute_difference_in_changes_between_members_as_percent_of_their_mean_size": 4.7}, "ωB97M-V against r²SCAN+rVV10": {"on_each_member's_sign": {"agree": 2, "disagree": 0}, "on_each_pair's_order": {"agree": 1, "disagree": 0}, "mean_difference": -0.05, "mean_absolute_difference_as_percent_of_the_mean_size": 8.5, "mean_absolute_difference_in_changes_between_members_as_percent_of_their_mean_size": 0.0}, "RPBE against r²SCAN+rVV10": {"on_each_member's_sign": {"agree": 1, "disagree": 0, "too_close_to_tell": 1}, "on_each_pair's_order": {"agree": 1, "disagree": 0}, "mean_difference": 0.42, "mean_absolute_difference_as_percent_of_the_mean_size": 71.8, "mean_absolute_difference_in_changes_between_members_as_percent_of_their_mean_size": 14.0}}}]}